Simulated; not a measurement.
{"formula": "Be2Sn2As3P", "space_group": "C2", "property": "Seebeck coefficient against doping and temperature", "of": {"carriers": "holes"}, "method": {"name": "Boltzmann equation at a constant relaxation time, on r²SCAN's bands with spin–orbit coupling", "program": "The DFT code and BoltzTraP2 26.3.1", "known_error": "In our tests on 18 doped crystals with gaps under 1 eV in r²SCAN, it missed 76 measured coefficients by 24 μV/K in the median, and nine in ten by under 100."}, "notes": ["BoltzTraP2 interpolated the bands from 542 k-points that symmetry leaves distinct, and misses further points near the edges by about 2 meV.", "Each mass is that of one parabolic band with as many holes and the same conductivity or Seebeck coefficient. Those are of the holes alone, and count the undoped crystal's own among them.", "The values without an axis are for grains of all orientations side by side. In so low a symmetry the axes are the conductivity's principal ones, which are found anew at each doping and temperature.", "While one sign of carrier conducts, the coefficient depends on how the relaxation time changes with energy, and not on its length. The second set of values has scattering in proportion to the density of states, which in doped crystals missed measurements by more, nearly always falling short, and sometimes had the wrong sign.", "Doping only moves the Fermi level in the static crystal's bands, which is crude at 10²¹ per cm³. Phonon drag and polarons are left out, and whether the crystal can be so doped or so heated isn't calculated."], "caution": "Some of these results are doubtful; see the notes after them.", "structure": {"cell": {"a": 12.473, "b": 5.562, "c": 5.561, "beta": 116.28}, "sites": [["Be", "4c", 0.1214, 0, 0.3804], ["Sn", "4c", 0.1241, 0.4876, 0.87], ["As", "2a", 0, 0.7955, 0], ["As", "4c", 0.2499, 0.7439, 0.6952], ["P", "2b", 0, 0.1954, 0.5]], "relaxed_in": "r²SCAN", "starting_structure": "a calculated one from the Open Quantum Materials Database"}, "values": {"net_doping_per_cm3": [1e+18, 1e+19, 1e+20, 1e+21], "seebeck_coefficient_microvolt_per_K": {"300 K": [374, 206, 99, 36], "600 K": [527, 336, 174, 69], "900 K": [548, 413, 233, 100]}, "seebeck_coefficient_with_scattering_by_density_of_states_microvolt_per_K": {"300 K": [267, 103, 43, 15], "600 K": [402, 215, 88, 30], "900 K": [451, 294, 134, 46]}, "seebeck_coefficient_by_axis_microvolt_per_K": {"best conducting": {"300 K": [372, 202, 96, 32], "600 K": [521, 329, 168, 63], "900 K": [554, 404, 224, 92]}, "second": {"300 K": [370, 204, 100, 35], "600 K": [526, 336, 174, 68], "900 K": [532, 412, 232, 98]}, "third": {"300 K": [392, 222, 104, 43], "600 K": [545, 353, 187, 81], "900 K": [565, 433, 251, 114]}}, "conductivity_over_relaxation_time_1e18_per_ohm_m_s": {"300 K": [0.083, 0.77, 6.7, 57], "600 K": [0.07, 0.69, 6.5, 56], "900 K": [0.071, 0.65, 6.3, 56]}, "conductivity_over_relaxation_time_by_axis_1e18_per_ohm_m_s": {"best conducting": {"300 K": [0.12, 1.1, 9.2, 68], "600 K": [0.097, 0.95, 8.7, 68], "900 K": [0.093, 0.86, 8.2, 66]}, "second": {"300 K": [0.089, 0.81, 7.1, 59], "600 K": [0.074, 0.73, 6.9, 59], "900 K": [0.075, 0.68, 6.6, 58]}, "third": {"300 K": [0.041, 0.4, 4.0, 43], "600 K": [0.04, 0.4, 4.0, 43], "900 K": [0.044, 0.41, 4.1, 43]}}, "undoped_seebeck_coefficient_microvolt_per_K": {"600 K": -17, "900 K": -1}, "undoped_seebeck_coefficient_with_scattering_by_density_of_states_microvolt_per_K": {"600 K": 232, "900 K": 120}, "undoped_seebeck_coefficient_by_axis_microvolt_per_K": {"best conducting": {"600 K": -60, "900 K": -44}, "second": {"600 K": -146, "900 K": -95}, "third": {"600 K": 414, "900 K": 318}}, "undoped_conductivity_over_relaxation_time_1e18_per_ohm_m_s": {"600 K": 0.00069, "900 K": 0.027}, "undoped_conductivity_over_relaxation_time_by_axis_1e18_per_ohm_m_s": {"best conducting": {"600 K": 0.0009, "900 K": 0.034}, "second": {"600 K": 0.00084, "900 K": 0.032}, "third": {"600 K": 0.00034, "900 K": 0.014}}, "undoped_carriers_of_each_sign_per_cm3": {"600 K": 4900000000000000.0, "900 K": 2.1e+17}, "fermi_level_below_the_valence_band_top_eV": {"300 K": [-0.04, 0.03, 0.15, 0.42], "600 K": [-0.16, -0.03, 0.12, 0.41], "900 K": [-0.3, -0.13, 0.07, 0.4]}, "conductivity_mass_in_electron_masses": {"300 K": [0.34, 0.37, 0.42, 0.5], "600 K": [0.4, 0.41, 0.43, 0.5], "900 K": [0.43, 0.43, 0.45, 0.51]}, "seebeck_mass_in_electron_masses": {"300 K": [0.4, 0.47, 0.77, 1.2], "600 K": [0.65, 0.68, 0.82, 1.2], "900 K": [0.82, 0.83, 0.91, 1.2]}, "highest_power_factor_over_relaxation_time_1e10_W_per_m_K2_s": {"300 K": 7.3, "600 K": 27, "900 K": 55}, "doping_at_that_power_factor_per_cm3": {"300 K": 1e+21, "600 K": 1e+21, "900 K": 1e+21}, "seebeck_coefficient_at_that_power_factor_microvolt_per_K": {"300 K": 36, "600 K": 69, "900 K": 100}, "with_a_coefficient_of_at_least_100_microvolt_per_K": {"highest_power_factor_over_relaxation_time_1e10_W_per_m_K2_s": {"300 K": 6.6, "600 K": 25}, "doping_at_that_power_factor_per_cm3": {"300 K": 1e+20, "600 K": 4e+20}, "seebeck_coefficient_at_that_power_factor_microvolt_per_K": {"300 K": 101, "600 K": 100}}, "gap_of_these_bands_eV": 0.91}, "ground_state": {"method": "r²SCAN", "program": "dft", "energy_above_hull_meV_per_atom": 3, "magnetic_order": "none"}, "notes_on_the_results": {"notes": ["The undoped crystal's own electrons and holes change the coefficient by 10 μV/K or more up to 10¹⁸ per cm³ at 900 K, and the second set's often at heavier doping and lower temperature too. Those values hang on the gap, and on giving electrons and holes the same relaxation time. r²SCAN usually makes a gap too narrow. HSE06 gives these bands a gap of 1.26 eV.", "The bands have a gap of 0.91 eV, against a gap of 0.99 eV without spin–orbit coupling.", "Within 0.3 eV of their top, the valence bands have maxima at Γ (one valley) and at Γ (one valley, 0.10 eV lower).", "The undoped values hang on the gap, and the coefficient above all on the assumption that electrons and holes have the same relaxation time. At 600 and 900 K the two sets disagree even in its sign, so the bands alone don't settle it. At 600 K they hold only for a perfect crystal, since a real one's defects can outnumber so few carriers. At 300 K the gap is too wide for the sums to give them.", "The highest power factor is sought among the dopings of 10¹⁷ to 10²¹ per cm³ that give the coefficient the carriers' own sign, and leave the Fermi level within 0.5 eV of the gap. At 300, 600 and 900 K it is still rising at one of those limits. At 300 and 600 K its coefficient is under 100 μV/K in size, so the carriers' own conduction of heat would leave a poor thermoelectric.", "The remaining notes are on the crystal's structure and ground state.", "At its size, the gap in r²SCAN is typically 20 to 40% too narrow, by our tests, and can be under half the real one."]}, "run_times": {"this_property": ["r²SCAN+SOC single point with band energies, 3 runs (8 atoms, 135 k-points): from 23 s (bands at 72 k-points) to 63 s (bands at 263 k-points) on 16 vCPUs (AMD EPYC), summing to 2.2 min.", "BoltzTraP2, band interpolation and Boltzmann transport (8 atoms, 16 bands, 542 irreducible k-points): 9 s on 4 vCPUs (Intel Xeon).", "BoltzTraP2, band interpolation and search for valleys (8 atoms, 16 bands, 542 irreducible k-points): 6 s on 4 vCPUs (Intel Xeon).", "Together these used 37 vCPU-minutes."]}}